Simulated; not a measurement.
{"formula": "Bi2Se2S", "space_group": "R3m", "property": "lattice thermal conductivity", "of": {"temperature_K": 300}, "method": {"name": "the phonons' Boltzmann equation with three-phonon, four-phonon and isotope scattering, and wave-like tunnelling between branches, on forces from r²SCAN+rVV10", "program": "The DFT code, phono3py 4.13 and FourPhonon 1.3, with our own scripts for the force constants", "known_error": "In our test of r²SCAN+rVV10 near 300 K on 14 crystals of layers or chains, and none of molecules, it was typically a factor of 1.4 from the measured value, and mostly too high."}, "notes": ["Se and S are ordered here on sites with like surroundings, over which a real sample may mix them at random. The conductivity is the ordered model's. Scattering by disorder is left out, so the disordered alloy's may be several times lower, above all where it mixes unlike masses.", "The conductivity is a mean over directions, for the perfect lattice as it is at 0 K, whether or not that survives to this temperature.", "The force constants were fitted to the forces in 166 randomly displaced supercells, with Born charges found by perturbation theory with r²SCAN.", "Across weak bonds the value is the least sure: in three layered crystals, other random supercells moved it by 11 to 24%, and the ratio of the best direction to the worst by up to 37%.", "The strongest bonds set the cubic forces' share, which says little of a loosely held atom.", "The carriers' medians are weighted by the heat that each mode carries, and that of the free path needn't be the product of the other two. These medians follow whichever modes still carry the heat, so more scattering can raise them.", "The carriers' speed along a direction is only its part that way, and the figures that name no direction are of the mean.", "Branches are counted from the lowest at each wavevector.", "The phonons' mesh has 2,601 wavevectors, and a listed mode's share of the heat is that of all its equivalent wavevectors together. The modes nearest Γ also stand for the longer waves that the mesh misses, so their shares, and those of the lowest frequencies, depend on the mesh.", "Tunnelling between branches is in the conductivity, and is left out of the shares of the heat and of the medians.", "The grains' walls are taken to scatter every phonon. The values by axis within one grain have the bulk crystal's tunnelling.", "An element's sites are numbered in the order in which the structure lists them.", "Wavevectors q are in the reciprocal axes of the conventional cell.", "The vibrations are calculated without spin–orbit coupling, which can shift them with such heavy atoms.", "The remaining notes are on the crystal's structure and ground state.", "The ground state's two gaps alone don't show whether spin–orbit coupling has inverted the bands.", "Without spin–orbit coupling, the gap in r²SCAN+rVV10 of a compound of Pb, Bi or Po can be far wider than the real one, as it is in PbTe and Bi₂Te₃.", "With spin–orbit coupling a gap in r²SCAN+rVV10 is usually too narrow, unless the bands are inverted, so it needn't be nearer the real one than the gap without."], "structure": {"cell": {"a": 4.104, "c": 28.899}, "sites": [["Bi", "3a", 0, 0, 0], ["Bi", "3a", 0, 0, 0.1981], ["Se", "3a", 0, 0, 0.3876], ["Se", "3a", 0, 0, 0.5985], ["S", "3a", 0, 0, 0.8168]], "relaxed_in": "r²SCAN+rVV10", "starting_structure": "a calculated one from the Open Quantum Materials Database"}, "values": {"conductivity_W_per_m_K": 2.0, "conductivity_by_axis_W_per_m_K": {"a": 2.6, "b": 2.6, "c": 0.76}, "isotopically_pure_conductivity_W_per_m_K": 2.0, "conductivity_in_100_nm_grains_W_per_m_K": 1.4, "conductivity_by_axis_within_one_100_nm_grain_W_per_m_K": {"a": 1.9, "b": 1.9, "c": 0.34}, "frequency_below_which_heat_is_carried_in_100_nm_grains_cm-1": {"50%": 36, "90%": 108}, "percent_of_heat_by_the_lowest_three_branches_in_100_nm_grains": 66, "lattice_thermal_diffusivity_mm2_per_s": 1.4, "isochoric_heat_capacity_MJ_per_m3_K": 1.43, "heat_carriers": {"median_free_path_nm": 34, "median_speed_km_per_s": 1.5, "median_lifetime_ps": 20, "percent_of_heat_capacity_that_carries_half_the_heat": 1.3}, "heat_carriers_along_the_best_direction": {"median_speed_km_per_s": 1.2, "median_lifetime_ps": 17, "percent_of_heat_capacity_that_carries_half_the_heat": 1.1}, "heat_carriers_along_the_worst_direction": {"median_speed_km_per_s": 1.1, "median_lifetime_ps": 95, "percent_of_heat_capacity_that_carries_half_the_heat": 0.05}, "frequency_below_which_heat_is_carried_cm-1": {"50%": 28, "90%": 95}, "percent_of_heat_by_frequency_cm-1": {"0 to 20": 33, "20 to 40": 35, "40 to 60": 12, "60 to 80": 7, "80 to 100": 3, "100 to 120": 4, "over 120": 5}, "percent_of_heat_by_branch": {"1": 28, "2": 21, "3": 27, "4": 6, "5": 5, "6": 2, "7 to 15": 11}, "modes_that_carry_the_most_heat": [{"branch": 3, "at": "q = (1/17, 0, 0)", "equivalent_wavevectors": 6, "frequency_cm-1": 19, "speed_km_per_s": 3.3, "lifetime_ps": 49, "percent_of_heat": 4.0}, {"branch": 3, "at": "q = (1/17, 0, 1/3)", "equivalent_wavevectors": 6, "frequency_cm-1": 19, "speed_km_per_s": 2.9, "lifetime_ps": 76, "percent_of_heat": 3.8}, {"branch": 3, "at": "q = (0, 0, 1/3)", "equivalent_wavevectors": 2, "frequency_cm-1": 9, "speed_km_per_s": 2.2, "lifetime_ps": 330, "percent_of_heat": 2.6}, {"branch": 1, "at": "q = (1/17, 0, 0)", "equivalent_wavevectors": 6, "frequency_cm-1": 9, "speed_km_per_s": 1.7, "lifetime_ps": 100, "percent_of_heat": 2.2}, {"branch": 2, "at": "q = (1/17, 0, 0)", "equivalent_wavevectors": 6, "frequency_cm-1": 11, "speed_km_per_s": 1.9, "lifetime_ps": 71, "percent_of_heat": 2.0}, {"branch": 3, "at": "q = (0, 1/17, 1/3)", "equivalent_wavevectors": 6, "frequency_cm-1": 21, "speed_km_per_s": 3.0, "lifetime_ps": 36, "percent_of_heat": 1.9}, {"branch": 2, "at": "q = (0, 1/17, 1/3)", "equivalent_wavevectors": 6, "frequency_cm-1": 10, "speed_km_per_s": 1.6, "lifetime_ps": 120, "percent_of_heat": 1.9}, {"branch": 1, "at": "q = (0, 1/17, 1/3)", "equivalent_wavevectors": 6, "frequency_cm-1": 10, "speed_km_per_s": 1.3, "lifetime_ps": 170, "percent_of_heat": 1.8}], "heat_capacity_weighted_anharmonic_linewidth_percent_of_frequency": 3.6, "cubic_forces_at_classical_thermal_displacements_percent_of_harmonic": 19, "four_phonon_percent_of_heat_carrying_phonons_scattering": 8, "tunnelling_percent_of_conductivity": 7}, "ground_state": {"method": "r²SCAN+rVV10", "program": "dft", "energy_above_hull_meV_per_atom": 23, "magnetic_order": "none"}, "notes_on_the_results": {"notes": ["The conductivity would be 9% higher without four-phonon scattering, and 1% lower in the relaxation-time approximation.", "Our own correction for the longest sound waves, which phono3py's mesh samples poorly, gives 9% of the conductivity.", "Tunnelling isn't calculated again for the mean values without four-phonon scattering, with one isotope of each element and in grains, but is held at 0.13 W/(m K).", "By the fitted force constants, the lowest optical mode at Γ is 41 cm⁻¹, moving the atoms mostly perpendicular to c, with 89% of its kinetic energy on Bi (51% on Bi2 and 38% on Bi1); and the lowest mode of the waves that double the cell, at q = (0, 0, 3/2), is 16 cm⁻¹, moving the atoms mostly perpendicular to c, with 76% of its kinetic energy on Bi (39% on Bi1 and 37% on Bi2) and 20% on Se (10% on Se1). Under 40 cm⁻¹ the fit can be off by tens of cm⁻¹, and can hide a weak instability.", "A separate calculation of its harmonic spectrum, by frozen waves, found no imaginary mode at its own wavevectors.", "The remaining notes are on the crystal's structure and ground state.", "The crystal lies 23 meV per atom above another structure of this formula, one built by analogy with a form of Bi₂Te₂S, in space group R-3m."]}, "run_times": {"this_property": ["Drawing of randomly displaced supercells: 1 s on 4 vCPUs (Intel Xeon).", "r²SCAN+rVV10 single point, 88 runs: from 8 s (30 atoms, 8 k-points) to 36 s (30 atoms, 36 k-points) on 16 vCPUs (AMD EPYC), summing to 19 min.", "r²SCAN+rVV10 single point, 82 runs: from 15 s (20 atoms, 2×2×2 k-mesh) to 33 s (20 atoms, 16 k-points) on 4 vCPUs (AMD EPYC), summing to 32 min.", "r²SCAN DFPT permittivity and Born charges with their ground state (5 atoms, 200 k-points, 675-point k-mesh for the density and further k-points of its own for the field's response): 57 s on 16 vCPUs (AMD EPYC).", "phono3py and FourPhonon, phonon Boltzmann transport with three-phonon scattering and randomly sampled four-phonon processes, after a fit of force constants to given forces (5 atoms, 2,601 three-phonon q-points): 3.2 min on 16 vCPUs (Intel Xeon).", "Together these used 8.4 vCPU-hours."]}}